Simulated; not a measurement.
{"formula": "Y2ScIn2", "space_group": "Immm", "property": "orbital make-up of the electronic states", "method": {"name": "r²SCAN, with Löwdin's projections of the states", "program": "our DFT code", "known_error": "In our tests on 61 crystals, our DFT code and VASP agreed within 0.05 eV on a centre and 1 point on a share nine times in ten, but another choice of orbitals often changes a share by 10 to 60% of itself, and typically moves a centre by 0.1 eV, or by 0.3 for an early metal's d and 0.7 for a metal's p."}, "notes": ["Our DFT code projects the states on free atoms' orbitals, made orthogonal by Löwdin's method, and our own script averages over energy, so counts and shares are approximate.", "A shell's centre is the mean energy of the middle 80% of its filled states, over all its element's atoms, and its marks are the means around their 10% and 90% points. Its count includes its share of the bonds, so a formally empty shell has one too.", "Energies are from the Fermi level, and states are counted down to −17 eV. A shell may have gaps between its marks, so its centre is a mean and needn't be a level. Weight in a distant band can pull a mark far out, and the centre too.", "Densities of states are of both spins, and are converged to about 5%, except beside narrow peaks and in dips. Those at the Fermi level are averaged over about 0.1 eV, so beside a steep edge they take in its tail.", "The rest of the states lies in shells that aren't named, such as most elements' outer s, or in no orbital, as between the atoms. Most metals' empty p shells aren't projected on, so their neighbours' counts and shares take in part of that weight.", "The d shells of Y and Sc are wide enough to take in part of the neighbours' states, so their weight in the filled states and at the Fermi level can be too high.", "These states are calculated without spin–orbit coupling, which would split In 5p.", "The remaining notes are on the crystal's structure and ground state.", "r²SCAN can give a metal moments that are too large, or that the real one lacks, and can choose the wrong order."], "values": {"filled_shells": {"Y 4d": {"electrons_per_atom": 1.9, "centre_eV": -1.28, "lower_mark_eV": -4.7, "upper_mark_eV": -0.2}, "Sc 3d": {"electrons_per_atom": 1.7, "centre_eV": -1.02, "lower_mark_eV": -3.7, "upper_mark_eV": -0.2}, "In 5s": {"electrons_per_atom": 1.2, "centre_eV": -5.62, "lower_mark_eV": -7.0, "upper_mark_eV": -2.9}, "In 5p": {"electrons_per_atom": 2.6, "centre_eV": -1.64, "lower_mark_eV": -4.4, "upper_mark_eV": -0.4}}, "states_at_the_fermi_level_per_eV_per_atom": 0.55, "mean_states_per_eV_per_atom_in_ranges_from_the_fermi_level": {"−1.5 to 0 eV": 0.93, "−0.3 to 0 eV": 0.82, "0 to 0.3 eV": 0.47, "0 to 1.5 eV": 0.85}, "shares_at_the_fermi_level_percent": {"Y 4d": 49, "Sc 3d": 26, "In 5p": 18, "In 5s": 1, "the rest": 6}, "states_at_the_fermi_level_per_eV_per_atom_of_its_element": {"Y 4d": 0.68, "Sc 3d": 0.71, "In 5s": 0.012, "In 5p": 0.25}}, "structure": {"cell": {"a": 4.576, "b": 6.542, "c": 9.25}, "sites": [["Y", "4i", 0, 0, 0.3021], ["Sc", "2b", 0, 0.5, 0.5], ["In", "4g", 0, 0.2768, 0]], "relaxed_in": "r²SCAN", "starting_structure": "a calculated one from the Alexandria database"}, "ground_state": {"method": "r²SCAN", "program": "our DFT code", "energy_above_hull_meV_per_atom": 57, "magnetic_order": "ferromagnetic"}, "notes_on_the_results": {"notes": ["Within 1.5 eV of the Fermi level the density of states, per eV and atom and averaged over about 0.1 eV, is highest (1.36) at −0.50 eV. It stays above half of that from −1.18 to −0.08 eV. Within 1.5 eV of the Fermi level it is lowest (0.46) at +0.15 eV."]}, "run_times": {"this_property": ["Our DFT code, r²SCAN single point with density of states (5 atoms, 10×10×10 k-mesh, 18×18×18 k-mesh for the density of states, spin-polarised): 95 s on 16 vCPUs (Intel Xeon)."]}}